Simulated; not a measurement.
{"formula": "CoNi2Rh", "space_group": "Ama2", "property": "plasma frequency and Fermi velocity", "method": {"name": "r²SCAN", "program": "The DFT code and BoltzTraP2 26.3.1", "known_error": "In our tests on 28 metals, its plasma frequencies missed the measured ones by 13% in the median and were mostly too high, most of all in the magnets Fe and FeSn, at 1.7 and 2.6 times the measured."}, "notes": ["BoltzTraP2 interpolated the bands from 2392 irreducible k-points. The sums over the Fermi surface are at 300 K, without spin–orbit coupling. The plasma frequency is Drude's, unscreened. All electrons are taken to have one mean free path λ, which isn't calculated. Correlations that make electrons heavier are left out.", "These are the figures of the magnetic order that is given, and can change much with that order.", "The remaining notes are on the crystal's structure and ground state.", "r²SCAN puts the magnetic metals Cr, Fe and Co too low in energy beside many of their compounds, so one that has been made can seem unstable, most of all where that element is among its competing phases.", "r²SCAN can give a metal moments that are too large, or that the real one lacks, and can choose the wrong order."], "caution": "The crystal's structure or ground state is in some doubt; see the notes after the results.", "structure": {"cell": {"a": 4.087, "b": 8.823, "c": 5.127}, "sites": [["Co", "4b", 0.25, 0.0826, 0], ["Ni", "4b", 0.25, 0.0821, 0.4843], ["Ni", "4b", 0.25, 0.3368, 0.7464], ["Rh", "4b", 0.25, 0.3356, 0.2424]], "relaxed_in": "r²SCAN", "starting_structure": "a calculated one from the Alexandria database"}, "values": {"plasma_frequency_eV": 5.51, "rms_fermi_velocity_1e5_m_per_s": 3.77, "resistivity_times_mean_free_path_1e-16_ohm_m2": 8.0, "lowest_plasma_frequency_eV": 5.36, "highest_plasma_frequency_eV": 5.69, "resistivity_times_mean_free_path_along_best_axis_1e-16_ohm_m2": 7.23, "resistivity_times_mean_free_path_along_worst_axis_1e-16_ohm_m2": 9.0, "spin_polarisation_of_current_percent": 44}, "ground_state": {"method": "r²SCAN", "program": "dft", "energy_above_hull_meV_per_atom": 2, "magnetic_order": "ferromagnetic"}, "notes_on_the_results": {"notes": ["The plasma frequency is 5.69 eV along b, 5.46 along a and 5.36 along c, with a root mean square of 5.51.", "The resistivity times λ is 7.23 × 10⁻¹⁶ Ω m² along a, 7.96 along b and 9.00 along c, with a harmonic mean of 8.00.", "The mean plasma frequency is 4.66 eV for the majority spin and 2.93 eV for the minority spin, which add in squares. In these sums the two spins have 0.14 and 0.81 states per eV and atom, with root-mean-square velocities of 8.41 and 2.17 × 10⁵ m/s. With one relaxation time, the current's spin polarisation is 44%, in favour of the majority spin.", "The remaining notes are on the crystal's structure and ground state.", "The ground state leaves out spin–orbit coupling, which is strong on Rh, and can change or remove the moments, and with them the order and any gap."]}, "run_times": {"this_property": ["r²SCAN single point with band energies, 13 runs (8 atoms, 1,000 k-points, spin-polarised): from 28 s (bands at 150 k-points) to 54 s (bands at 455 k-points) on 16 vCPUs (AMD EPYC), summing to 9.0 min.", "BoltzTraP2, band interpolation and Boltzmann transport, 4 runs (8 atoms): from 35 s (17 bands, 150 irreducible k-points) to 66 s (18 bands, 2,392 irreducible k-points) on 4 vCPUs (AMD EPYC), summing to 3.0 min.", "Together these used 2.6 vCPU-hours."]}}